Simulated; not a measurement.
{"formula": "YMg", "space_group": "P4/nmm", "property": "electric field gradients and quadrupole couplings", "method": {"name": "r²SCAN", "program": "dft", "known_error": "In our tests on 74 crystals, none a known magnet or with a U, 83 quadrupole couplings lay typically 10% from the measured ones, but small ones can be far off, and in four salts with nearly degenerate d orbitals Fe's Mössbauer splittings were mostly 1.6 to 3 times too large."}, "notes": ["The gradients are for atoms at rest. Vzz is the tensor's principal value of largest size. A coupling is the size of eQVzz/h, for the isotope's tabulated quadrupole moment Q (Stone, IAEA, INDC(NDS)-0833, 2021).", "The gradients are those of the magnetic state, whose order, uneven filling of the orbitals or slight distortion can give a site a gradient or an asymmetry that the structure's symmetry forbids. Where it makes a site's atoms differ, the largest is given. An NQR line leaves out the hyperfine field of that order, which would split it.", "The remaining notes are on the crystal's structure and ground state.", "r²SCAN can give a metal moments that are too large, or that the real one lacks, and can choose the wrong order."], "caution": "Some of these results are doubtful; see the notes after them.", "values": {"sites": {"Y": {"Vzz_1e21_V_per_m2": -2.66, "asymmetry": 0.18}, "Mg": {"Vzz_1e21_V_per_m2": -0.33, "asymmetry": 0.05, "Vzz_axis": "at 46° to its shortest bond (to Mg)", "isotope": "25Mg", "quadrupole_coupling_size_MHz": 1.57, "highest_NQR_line_MHz": 0.472}}}, "structure": {"origin_choice": 2, "cell": {"a": 3.5, "c": 9.195}, "sites": [["Y", "2c", 0.25, 0.25, 0.1428], ["Mg", "2c", 0.25, 0.25, 0.6025]], "relaxed_in": "r²SCAN", "starting_structure": "a calculated one from the Alexandria database"}, "ground_state": {"method": "r²SCAN", "program": "dft", "energy_above_hull_meV_per_atom": 68, "magnetic_order": "antiferromagnetic", "kind_of_order_is_decided_in_this_method": false}, "notes_on_the_results": {"notes": ["Among the atoms of Mg, Vzz lies along 2 different directions.", "At Y, a coarser mesh of k-points may change the gradient by up to a quarter, or by 0.04 × 10²¹ V/m² where it is small.", "The remaining notes are on the crystal's structure and ground state.", "The crystal lies 68 meV per atom above another structure of this formula, a measured one (COD 1539461) in space group Pm-3m.", "The magnetic order is undecided, since the lowest states are too close to rank with confidence.", "In its magnetic order, a distortion strains the crystal by up to 0.3%, which is averaged out in the structure that is given."]}, "run_times": {"this_property": ["r²SCAN single point with electric field gradients, 2 runs (16 atoms, spin-polarised): 32 s (192 k-points) and 73 s (450 k-points) on 16 vCPUs (Intel Xeon)."]}}